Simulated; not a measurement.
{"formula": "Zr6MnGa2", "space_group": "P-62m", "property": "magnetic moments under pressure", "method": {"name": "r²SCAN, from cells of slightly less and more volume with the shape and atoms relaxed, at 0 K", "program": "dft", "known_error": "In our tests of r²SCAN on three strongly magnetic metals, the net moment's fall with pressure was within 12% of the measured one in two of them, but three times too small in YFe₂, and in 29 crystals whose d ln m/d ln V was 1 or more, another meta-GGA found no magnetic order in half, and typically differed by a factor of two in the rest."}, "notes": ["The remaining notes are on the crystal's structure and ground state.", "r²SCAN can give a metal moments that are too large, or that the real one lacks, and can choose the wrong order."], "values": {"log_moment_slope_with_log_volume": 2.9, "hydrostatic_bulk_modulus_GPa": 98.1}, "structure": {"cell": {"a": 7.762, "c": 3.492}, "sites": [["Zr", "3f", 0.4011, 0, 0], ["Zr", "3g", 0.7473, 0, 0.5], ["Mn", "1a", 0, 0, 0], ["Ga", "2d", "1/3", "2/3", 0.5]], "relaxed_in": "r²SCAN", "starting_structure": "a calculated one from the Alexandria database"}, "ground_state": {"method": "r²SCAN", "program": "dft", "energy_above_hull_meV_per_atom": 57, "magnetic_order": "antiferromagnetic"}, "notes_on_the_results": {"notes": ["With 2% less and more volume (steps of 0.02 in ln V), and the shape and atoms relaxed, in the same magnetic order, the pressure changes by +2.03 and −1.90 GPa, which is a bulk modulus of 98.1 GPa. Each 1% of volume changes a by 0.22% and c by 0.56%.", "The integral of the spin density's size, which is 0.50 μB per atom, changes by −5.99% when squeezed and by +5.62% when stretched, so d ln m/d ln V is 2.90."]}, "run_times": {"this_property": ["r²SCAN relaxation in a fixed cell, 8 runs (18 atoms, 264 k-points, spin-polarised): from 72 s (2 steps) to 2.4 min (3 steps) on 16 vCPUs (AMD EPYC), summing to 12 min."]}}